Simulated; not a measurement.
{"formula": "SrCaS2", "space_group": "P4/nmm", "property": "refractive index and optical absorption", "method": {"name": "r²SCAN+rVV10 by independent particles, moved to HSE06's gap, without excitons, local fields, phonons or spin–orbit coupling", "program": "dft", "known_error": "In our tests on 54 crystals with direct gaps over 1.2 eV, it missed the refractive index measured below the gap by 3% on average, while Abbe numbers were about a quarter too high, and absorption near the edge was often only half the measured."}, "notes": ["The onsets share the error of HSE06's gap. In our tests on 150 semiconductors to which it gave 1 to 4 eV, HSE06 missed the measured gap by 0.3 eV on average, and was up to about 1 eV too narrow in ionic ones.", "The remaining notes are on the crystal's structure and ground state.", "The gap in r²SCAN+rVV10 is typically 20 to 30% too narrow, by our tests."], "caution": "The crystal's structure or ground state is in some doubt; see the notes after the results.", "structure": {"origin_choice": 2, "cell": {"a": 4.149, "c": 11.676}, "sites": [["Sr", "2c", 0.25, 0.25, 0.1288], ["Ca", "2c", 0.25, 0.25, 0.6211], ["S", "2c", 0.25, 0.25, 0.3813], ["S", "2c", 0.25, 0.25, 0.8683]], "relaxed_in": "r²SCAN+rVV10", "starting_structure": "a calculated one from the Open Quantum Materials Database"}, "values": {"refractive_index_at_long_wavelengths": 2.11, "electronic_permittivity": 4.44, "refractive_index_at_589_nm": 2.19, "birefringence_at_long_wavelengths": 0.004, "birefringence_at_589_nm": 0.005, "abbe_number": 19, "onset_of_direct_absorption_at_1_per_μm_eV": 3.97, "onset_above_band_gap_eV": 0.58, "onset_of_direct_absorption_at_10_per_μm_eV": 4.15, "direct_absorption_at_589_nm_per_μm": 0, "efficiency_of_an_ideal_solar_cell_0.5_μm_thick_by_direct_absorption_percent": 0.1}, "ground_state": {"method": "r²SCAN+rVV10", "program": "dft", "energy_above_hull_meV_per_atom": 23, "magnetic_order": "none"}, "notes_on_the_results": {"notes": ["Every transition is moved up by 0.61 eV, which makes the least direct gap 3.39 eV, as in HSE06. That is also its band gap.", "The transition across r²SCAN+rVV10's least direct gap, at Γ, is forbidden or nearly so: its Kane energy 2|p|²/m is under 0.01 eV. The first transition at that point whose mean Kane energy is 1 eV or more lies 0.40 eV higher.", "Direct absorption that is under 1 per μm, but can still matter in a thick piece, begins at the least direct gap of 3.39 eV.", "The polarisations' onsets lie close together: their spread, from where one reaches 1 per μm to where all do, is 0.06 eV.", "Up to 10 eV, the mean ε₂, smoothed by 0.1 eV, has peaks of 6.6 at 7.2 eV and 6.7 at 8.2 eV.", "The remaining notes are on the crystal's structure and ground state.", "Another structure of this formula, one from Alexandria in space group R-3m, lies 10 meV per atom below the crystal."]}, "run_times": {"this_property": ["HSE06 single point with band energies (8 atoms, 50 k-points, bands at 2 k-points): 12 s on 16 vCPUs (AMD EPYC).", "r²SCAN+rVV10 single point with independent-particle optics (8 atoms, 100 k-points, 50-point k-mesh for the optics, 90 bands, k·p interpolation between the k-points): 36 s on 4 vCPUs (AMD EPYC).", "r²SCAN+rVV10 single point with independent-particle optics (8 atoms, 100 k-points, 1 k-point for the optics, 37 empty bands): 15 s on 4 vCPUs (AMD EPYC).", "Together these used 6.6 vCPU-minutes."]}}